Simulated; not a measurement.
{"material": "amorphous Tb₀.₈Si₀.₂O₁.₆ on SiGe", "family": "amorphous insulators on silicon, germanium and other cubic channels", "design": {"channel": "SiGe", "host": "Tb", "guest": "Si", "share": 0.2, "nitrogen": 0}, "what": "one cell of amorphous Tb₀.₈Si₀.₂O₁.₆", "formula": "Tb32O64Si8", "method": "Quenched from the melt with the learned potential PET-MAD, which also gave the vibrations, and relaxed with its cell in r²SCAN (our DFT code). The gap with vibrations is from one snapshot, so its difference from the gap at rest is noisy. A gap is at Γ. It passes over one filled level for every 20 anions, and up to as many empty ones that are spread over fewer than ten atoms. The optical permittivity is from r²SCAN in VASP.", "check_against_measurements": {"summary": "This method failed its check, against internal photoemission from one group on 12 channels and photoemission from seven groups on silicon. Between channels, a change in the insulator's conduction edge over the channel's valence edge was 0.68 eV off (root mean square), where 0.5 was allowed and predicting no change gives 0.70. A change of insulator was 0.69 eV off for electrons, against 0.64, and 0.87 for holes, against 0.92. Without silica, both were about twice as far off as predicting no change. Against internal photoemission, the conduction edges of insulators other than silica lay 0.5 eV too low on silicon, on average, and 0.5 eV too high on germanium. Barriers for holes were 0.7 eV too high on average, and Al₂O₃'s and HfO₂'s on silicon 0.9 to 2.3 eV too high. Nine of the alloy channels weren't compared, SiGe among them. The channel's gap, which the barrier for electrons subtracts, is unchecked, as are the density, the permittivity and the bonds.", "properties": {}}, "known_limit": "Where our DFT code holds a lanthanide's 4f shell in the core, it uses pslibrary's PAW files with an added f projector. That projector was set by agreement with VASP, so a repeat in VASP isn't wholly independent.", "caveats": ["The learned potential treated Tb as Y. DFT has Tb with its 4f shell in the core, so the edges leave out any 4f levels.", "By our own rule, a cell is partly crystallised if its cations' strongest Bragg peak is over half a perfect crystal's. Glassy ones have 0.15 to 0.4 of it, and some lie between.", "The hybrid's gaps of these glasses can miss those of real films by about 2 eV either way. Silica's is 9.9 eV against a measured 8.9 (Afanas'ev and Stesmans, 2000)."], "quench_ps": 13.8, "partly_crystallised": false, "density_g_cm3": 6.893, "optical_permittivity_zz": 3.534, "gap_ev": {"r2scan": 4.344, "hse06": 5.327, "dielectric_dependent_pbe0": 6.358, "dielectric_dependent_pbe0_with_vibrations": 6.136}, "cations": {"Si": {"anions_around": 4.0, "median_bond_angstrom": 1.633}, "Tb": {"anions_around": 6.281, "median_bond_angstrom": 2.302}}, "largest_force_left_ev_angstrom": 0.023, "structure_from_learned_potential": {"lattice_angstrom": [[11.497, 0.0, 0.0], [0.0, 11.497, 0.0], [0.0, 0.0, 11.497]], "sites_fractional": [["O", 0.4514, 0.2126, 0.1859], ["O", 0.0905, 0.8581, 0.6573], ["O", 0.2648, 0.563, 0.2256], ["O", 0.5396, 0.7752, 0.6059], ["O", 0.8072, 0.6412, 0.2942], ["O", 0.6785, 0.486, 0.5176], ["Tb", 0.2677, 0.5147, 0.4323], ["Tb", 0.8234, 0.3673, 0.5925], ["Tb", 0.5617, 0.7761, 0.0226], ["O", 0.0036, 0.3087, 0.8959], ["Tb", 0.5236, 0.2711, 0.3449], ["O", 0.5002, 0.3461, 0.8504], ["O", 0.7257, 0.2515, 0.3751], ["Tb", 0.2482, 0.3842, 0.9075], ["Tb", 0.7908, 0.8428, 0.2855], ["O", 0.7094, 0.1805, 0.1584], ["Tb", 0.4796, 0.8772, 0.4569], ["Tb", 0.445, 0.5217, 0.1822], ["O", 0.4549, 0.7061, 0.1573], ["O", 0.2347, 0.7588, 0.8069], ["Si", 0.4688, 0.1336, 0.6144], ["Tb", 0.0307, 0.299, 0.3652], ["Tb", 0.6946, 0.6858, 0.5383], ["O", 0.5473, 0.0219, 0.5715], ["O", 0.4737, 0.0542, 0.3502], ["O", 0.7372, 0.7302, 0.734], ["Tb", 0.7374, 0.5821, 0.8483], ["O", 0.1015, 0.5128, 0.8591], ["O", 0.4817, 0.1148, 0.7535], ["O", 0.7281, 0.9973, 0.8503], ["Si", 0.2133, 0.8735, 0.7248], ["O", 0.7752, 0.9284, 0.5993], ["O", 0.9772, 0.0408, 0.0071], ["O", 0.9543, 0.7872, 0.8711], ["Tb", 0.7483, 0.4574, 0.3213], ["O", 0.3756, 0.3929, 0.0577], ["Si", 0.4939, 0.4861, 0.8581], ["O", 0.2189, 0.2609, 0.7587], ["O", 0.52, 0.2469, 0.5465], ["Si", 0.7874, 0.1658, 0.2746], ["O", 0.7303, 0.3037, 0.9485], ["O", 0.1645, 0.8277, 0.0715], ["O", 0.1462, 0.6503, 0.4753], ["Tb", 0.8325, 0.8983, 0.9768], ["Tb", 0.6224, 0.8956, 0.7274], ["Tb", 0.5598, 0.3106, 0.0464], ["Si", 0.2435, 0.2618, 0.6223], ["O", 0.2494, 0.1743, 0.9677], ["O", 0.5998, 0.4084, 0.2125], ["O", 0.6788, 0.899, 0.1232], ["Tb", 0.1066, 0.7049, 0.9373], ["O", 0.1068, 0.0372, 0.4774], ["Tb", 0.9061, 0.8223, 0.6846], ["Tb", 0.2687, 0.2355, 0.1456], ["O", 0.1169, 0.2454, 0.5568], ["O", 0.3004, 0.3784, 0.574], ["O", 0.008, 0.0859, 0.6944], ["O", 0.0017, 0.827, 0.3448], ["O", 0.4295, 0.933, 0.0699], ["O", 0.8901, 0.5033, 0.9524], ["O", 0.7768, 0.0361, 0.3299], ["O", 0.3616, 0.5335, 0.8416], ["Tb", 0.8732, 0.6202, 0.1088], ["Si", 0.9774, 0.4444, 0.8557], ["O", 0.2153, 0.2527, 0.3306], ["O", 0.7317, 0.2198, 0.6615], ["O", 0.9075, 0.8176, 0.1309], ["Tb", 0.9767, 0.6241, 0.4023], ["O", 0.8836, 0.6958, 0.546], ["Si", 0.0348, 0.1235, 0.5643], ["Tb", 0.8786, 0.2981, 0.0562], ["O", 0.0664, 0.6031, 0.1111], ["Tb", 0.6592, 0.1754, 0.8319], ["O", 0.3265, 0.1453, 0.5812], ["O", 0.311, 0.8618, 0.6213], ["O", 0.4917, 0.8279, 0.85], ["O", 0.9209, 0.1999, 0.2391], ["Tb", 0.0505, 0.9451, 0.1628], ["O", 0.1463, 0.3872, 0.1022], ["O", 0.8602, 0.4362, 0.1761], ["Tb", 0.0884, 0.1226, 0.8641], ["O", 0.5653, 0.538, 0.9701], ["Tb", 0.3141, 0.8338, 0.179], ["O", 0.0886, 0.4752, 0.3101], ["O", 0.304, 0.8719, 0.3685], ["O", 0.5638, 0.5414, 0.7438], ["O", 0.5386, 0.1292, 0.9837], ["O", 0.9205, 0.1811, 0.5009], ["Tb", 0.5572, 0.0435, 0.1606], ["Tb", 0.4943, 0.4434, 0.5789], ["Tb", 0.3851, 0.0388, 0.9113], ["Tb", 0.1464, 0.8364, 0.4732], ["O", 0.6372, 0.7998, 0.3916], ["Si", 0.1416, 0.5059, 0.1807], ["O", 0.8953, 0.4598, 0.7399], ["O", 0.9088, 0.4321, 0.4388], ["O", 0.2222, 0.9876, 0.8075], ["O", 0.4405, 0.4393, 0.3764], ["Tb", 0.7403, 0.0898, 0.5233], ["Tb", 0.2765, 0.0774, 0.3784], ["O", 0.7409, 0.7046, 0.9896], ["Tb", 0.3994, 0.698, 0.7152], ["O", 0.3898, 0.5947, 0.5554], ["O", 0.2162, 0.0377, 0.2055]]}, "structure_after_r2scan": {"lattice_angstrom": [[11.623, 0.269, -0.063], [0.269, 11.145, 0.17], [-0.063, 0.17, 11.79]], "sites_fractional": [["O", 0.457, 0.2215, 0.1819], ["O", 0.085, 0.8628, 0.6591], ["O", 0.262, 0.5598, 0.2317], ["O", 0.5381, 0.7753, 0.612], ["O", 0.8169, 0.6345, 0.2843], ["O", 0.6853, 0.479, 0.5155], ["Tb", 0.2656, 0.5063, 0.4306], ["Tb", 0.842, 0.3707, 0.5994], ["Tb", 0.557, 0.7725, 0.0195], ["O", 0.0138, 0.3068, 0.9017], ["Tb", 0.5307, 0.2651, 0.3401], ["O", 0.5086, 0.3407, 0.8486], ["O", 0.7326, 0.2488, 0.364], ["Tb", 0.2481, 0.385, 0.9072], ["Tb", 0.781, 0.8351, 0.284], ["O", 0.7136, 0.173, 0.1538], ["Tb", 0.4767, 0.867, 0.4533], ["Tb", 0.4391, 0.5203, 0.1841], ["O", 0.4472, 0.7088, 0.1521], ["O", 0.2353, 0.7574, 0.8032], ["Si", 0.4722, 0.1279, 0.6078], ["Tb", 0.0136, 0.3056, 0.3384], ["Tb", 0.6936, 0.6764, 0.5544], ["O", 0.5469, 0.0126, 0.5618], ["O", 0.4629, 0.0508, 0.3433], ["O", 0.7368, 0.7248, 0.7428], ["Tb", 0.7355, 0.5693, 0.8595], ["O", 0.097, 0.5206, 0.8662], ["O", 0.4941, 0.1081, 0.7435], ["O", 0.723, 0.9984, 0.8496], ["Si", 0.209, 0.8767, 0.7212], ["O", 0.7767, 0.9317, 0.6093], ["O", 0.9607, 0.0639, 0.0117], ["O", 0.9541, 0.7961, 0.878], ["Tb", 0.7488, 0.4564, 0.3221], ["O", 0.3764, 0.4022, 0.0499], ["Si", 0.4937, 0.4848, 0.8468], ["O", 0.2256, 0.2613, 0.759], ["O", 0.5268, 0.2388, 0.5374], ["Si", 0.7861, 0.1517, 0.2715], ["O", 0.7338, 0.3092, 0.9464], ["O", 0.1568, 0.8478, 0.0726], ["O", 0.1429, 0.6439, 0.4828], ["Tb", 0.8271, 0.9013, 0.9797], ["Tb", 0.6185, 0.9003, 0.7272], ["Tb", 0.5643, 0.3152, 0.0441], ["Si", 0.2472, 0.2639, 0.6259], ["O", 0.2514, 0.1743, 0.9686], ["O", 0.6045, 0.4122, 0.2085], ["O", 0.6739, 0.8885, 0.124], ["Tb", 0.1137, 0.7187, 0.9406], ["O", 0.1066, 0.0447, 0.484], ["Tb", 0.9045, 0.8113, 0.6906], ["Tb", 0.2723, 0.2305, 0.1454], ["O", 0.123, 0.2572, 0.5579], ["O", 0.3111, 0.3785, 0.5789], ["O", 0.0146, 0.1075, 0.6972], ["O", 0.9951, 0.8307, 0.3497], ["O", 0.4254, 0.9404, 0.0687], ["O", 0.8922, 0.4924, 0.9658], ["O", 0.7561, 0.0267, 0.3363], ["O", 0.3605, 0.5297, 0.8275], ["Tb", 0.8839, 0.6174, 0.1108], ["Si", 0.9797, 0.4473, 0.8661], ["O", 0.2109, 0.2633, 0.3264], ["O", 0.7332, 0.2307, 0.6601], ["O", 0.9067, 0.8205, 0.1356], ["Tb", 0.975, 0.6267, 0.4078], ["O", 0.8799, 0.6856, 0.5538], ["Si", 0.0393, 0.1379, 0.5673], ["Tb", 0.8826, 0.2717, 0.0527], ["O", 0.0746, 0.6108, 0.1027], ["Tb", 0.6583, 0.186, 0.8275], ["O", 0.3307, 0.1433, 0.5822], ["O", 0.3017, 0.8633, 0.6173], ["O", 0.4863, 0.8431, 0.852], ["O", 0.9234, 0.1547, 0.2419], ["Tb", 0.0342, 0.9604, 0.1729], ["O", 0.1502, 0.3871, 0.107], ["O", 0.8803, 0.3981, 0.1967], ["Tb", 0.0916, 0.1224, 0.8674], ["O", 0.5605, 0.5421, 0.9554], ["Tb", 0.306, 0.8507, 0.18], ["O", 0.0793, 0.4873, 0.302], ["O", 0.297, 0.869, 0.3705], ["O", 0.5628, 0.5389, 0.7348], ["O", 0.5411, 0.13, 0.9817], ["O", 0.9211, 0.1922, 0.5039], ["Tb", 0.5537, 0.0418, 0.1571], ["Tb", 0.5018, 0.4406, 0.5707], ["Tb", 0.3927, 0.0375, 0.9019], ["Tb", 0.1432, 0.8372, 0.4761], ["O", 0.6371, 0.7818, 0.3977], ["Si", 0.1433, 0.5086, 0.1808], ["O", 0.8951, 0.4652, 0.7538], ["O", 0.9107, 0.4343, 0.4388], ["O", 0.2252, 0.9901, 0.8017], ["O", 0.4453, 0.4359, 0.3753], ["Tb", 0.7413, 0.0982, 0.5256], ["Tb", 0.2701, 0.0832, 0.3857], ["O", 0.7433, 0.6988, 0.9943], ["Tb", 0.3959, 0.6954, 0.7047], ["O", 0.3916, 0.6004, 0.5414], ["O", 0.2074, 0.0436, 0.2127]]}, "run_times": ["r²SCAN and HSE06 on the channel's crystal in our DFT code (8 atoms): 40 s on 16 vCPUs (AMD EPYC).", "melt, quench and vibrations of the glass with PET-MAD, 6 runs (104 atoms): 1,886 to 2,023 s each on 4 vCPUs (AMD EPYC).", "r²SCAN relaxation of the glass in our DFT code, 6 runs (104 atoms): 145 to 637 s each on 16 vCPUs (AMD EPYC, Intel Xeon).", "levels of the glass in our DFT code, once with HSE06 and twice with dielectric-dependent PBE0, 6 runs (104 atoms): 287 to 531 s each on 16 vCPUs (Intel Xeon).", "melt and quench of the insulator on the channel with PET-MAD, 10 runs (221 atoms): 1,000 to 1,328 s each on 16 vCPUs (AMD EPYC).", "r²SCAN relaxation of the stack in our DFT code, 10 runs (221 atoms): 140 to 437 s each on 16 vCPUs (AMD EPYC, Intel Xeon)."]}